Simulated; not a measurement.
{"title": "AsHC(CH₃)₃* → AsH* + H* + CH₂C(CH₃)₂(g), at the two atoms of one dimer (Ge–AsHC(CH₃)₃ and Ge–H) on Si(001)-2×1, with its top layer of Ge", "sort": "β-hydride elimination", "process": "epitaxy on Si from the vapour, or its doping, pretreatment or contamination", "equation": "AsHC(CH₃)₃* → AsH* + H* + CH₂C(CH₃)₂(g)", "surface": "Si(001)-2×1, with its top layer of Ge: rows of dimers, eight to a cell. It is clean but for the reacting site. The site is the two atoms of one dimer (Ge and Ge), of which the first bears AsHC(CH₃)₃ and the second H. In the equation, * marks a group on the surface.", "series": [{"series": "β-hydride elimination, as the reaction changes (crystal: Si; face: (001)-2×1; cover of the other sites: none; site: the two atoms of one dimer; other atom's group: H; top layers: with its top layer of Ge)", "what_changes": "the reaction", "here": "AsHC(CH₃)₃* → AsH* + H* + CH₂C(CH₃)₂(g), at the two atoms of one dimer (Ge–AsHC(CH₃)₃ and Ge–H)"}, {"series": "β-hydride elimination, as the top layers change (reaction: AsHC(CH₃)₃* → AsH* + H* + CH₂C(CH₃)₂(g); crystal: Si; face: (001)-2×1; cover of the other sites: none; site: the two atoms of one dimer; other atom's group: H)", "what_changes": "the top layers", "here": "with its top layer of Ge, at the two atoms of one dimer (Ge–AsHC(CH₃)₃ and Ge–H)"}], "method": {"slab": "The slab has 7 atomic layers, and was built at the bulk's r²SCAN+rVV10 lattice constants. Its lowest two layers are held, as is the underside's ending of H. The top's reconstruction and cover were chosen, and weren't tested against others. For this record DFT relaxed all but the 64 held atoms of the slab's 160 (Ge₁₆Si₉₆AsC₄H₄₃), in a periodic cell of 15.37 by 15.37 Å at 90° (2.36 nm²) that is 27.5 Å high.", "dft": "Plane-wave PAW DFT in our DFT code, with a cutoff of 510 eV (around which the plane waves fade out), the single k-point (0.25, 0.25), Gaussian smearing of 0.02 eV and a dipole correction. Each gas is one molecule in a box, at the same cutoff. Structures were converged on r²SCAN+rVV10's own forces, to 0.03 eV/Å unless a doubt says otherwise, by our optimiser, in which a learned potential only chooses the next point. Each energy is then a single point with a search for lower electronic states, magnetic ones included. The values in HSE06-D3(BJ), rev-vdW-DF2 and RPBE are such single points on r²SCAN+rVV10's structures, and not those methods' own minima or saddles. RPBE has no dispersion term, so can put a state that dispersion binds, as it does a large adsorbed molecule, far too high.", "search": "Paths were searched with the potential PET-MAD (PET-MAD-S 1.6, learned from r²SCAN without spin), with D3(BJ) added. From 9 choices of reacting atoms it relaxed 330 poses with the bonds half made, tried to climb from 50 of them to saddles, and drove the bonds from 30 other starts, and found 4 paths, repeats included. The choices were of these sorts: the group's β H atom goes to a surface Ge atom that is two bonds from its site; the group's β H atom goes to a surface Ge atom that is three or more bonds from its site. 3 of the lowest paths were then tried in DFT. A path, or another reaction altogether, may exist.", "zero_point_terms": "They are harmonic, from the vibrations of 20 atoms at and around the reacting bonds, with all the others held. Each is for r²SCAN+rVV10's own states, and needn't suit a method whose value is between others.", "warnings": "The optimiser's points go through the program's interface for dynamics, which can warn of a trajectory's energy whenever the search jumps to an unrelated structure. A real change of electronic state at a given structure shows against its single point, and is then listed as a doubt."}, "known_errors": ["Too few measurements were found to check this sort of step. Against 2 barriers to ethylene's leaving from ethyl groups on Si(001), with and without Ge, with zero-point terms added and the lowest of our mechanisms for each, r²SCAN+rVV10 was off by 0.06 eV on average (3% of their mean size), and too high in 1. On the same structures the error was 0.17 eV (9%) in HSE06-D3(BJ), 0.16 eV (8%) in rev-vdW-DF2, 0.59 eV (31%) in RPBE. Both references rest on desorption peaks with an assumed prefactor, and are uncertain by about 15%.", "In 94 random steps of this kind, a second search with two to four times the tries found a path more than 0.1 eV lower, or one with no barrier, in 6, where barriers averaged 1.0 eV. Six slower ones hadn't ended, and neither search can find a mechanism that wasn't among its routes.", "On our structures, mostly of non-metals, VASP's single points repeated 133 of r²SCAN+rVV10's barriers to 0.008 eV on average (1% of their mean size), and 159 reaction energies to 0.012 eV (1%). A finer k-mesh moved such values by under 0.01 eV on average (under 1%), and by 0.17 eV at most.", "Energies are electronic ones, extrapolated to no smearing, with no zero-point, thermal or entropy terms and no spin–orbit coupling. They hold for this slab and coverage, and the slab's size wasn't varied for this case."], "reacting_bonds": {"where_the_product's_search_began": "the group's β H atom goes to a surface Ge atom that is three or more bonds from its site", "bonds_to_form": ["H150–Ge8"], "bonds_to_break": ["C148–H150", "As146–C147"], "bonds_free_to_break_or_stay": ["As146–C148"]}, "outcome": "No path for this step was found, so the barrier is unknown. One search ended thus: “It reacted in another way first.” The product is the lowest that a separate search with the potential found, relaxed by DFT.", "values": [{"quantity": "barrier", "definition": "No path was found.", "eV": null}, {"quantity": "reaction energy", "definition": "The energy of the products apart less that of the surface before the step. It's negative where the step releases energy.", "eV": {"r²SCAN+rVV10": 0.91, "HSE06-D3(BJ)": 1.03, "rev-vdW-DF2": 0.91, "RPBE": 0.13}, "agreement": "The slab's 3 methods with dispersion agree on the sign, and span 0.12 eV, or 13% of r²SCAN+rVV10's value. RPBE, without dispersion, has the same sign as r²SCAN+rVV10.", "zero_point_term_to_add_eV": {"r²SCAN+rVV10": -0.17}}], "states": {"about": "All of these are r²SCAN+rVV10's, unless a key names another method. An atom's number is its place in the cell, and a bonded neighbour is any atom within about 1.3 times the sum of the covalent radii, which at a saddle can be a mere contact. Energies count from the surface before the step, with any arriving gas far away. Stiff vibrations are the harmonic ones above 1300 cm⁻¹, of the atoms around the reacting bonds alone. Bader's charges are left out where their basins were doubtful, and on a slab with covalent bonds between like atoms, where their signs can mislead. Löwdin's are on another scale, and are too positive by the electrons that their orbitals miss, as their mean shows. A slab's gap and edges are those of the whole thin slab at its k-points, surface states and underside included, so they aren't the material's own. Those points omit Γ, so they can overstate even the slab's gap, and serve only to compare states. Where a molecule has no bound empty level, its LUMO is a state of its box. The dipole is the whole cell's, and is positive where its positive end is on top.", "in_order": [{"state": "the surface before the step", "is": "a minimum", "energy_eV": 0.0, "lengths_Å": {"H150–Ge8": 6.87, "C148–H150": 1.09, "As146–C147": 2.01, "As146–C148": 2.84}, "bonded_neighbours_Å": {"Ge8": "Si20 2.45, Si24 2.46, Ge7 2.50", "As146": "H160 1.52, C147 2.01, Ge11 2.43", "C147": "C156 1.52, C152 1.52, C148 1.53, As146 2.01", "C148": "H151 1.09, H150 1.09, H149 1.10, C147 1.53", "H150": "C148 1.09"}, "loewdin_charges_e": {"Ge8": -0.15, "As146": 0.18, "C147": -0.02, "C148": -0.46, "H150": 0.2, "mean of all atoms": 0.04}, "gap_eV": {"r²SCAN+rVV10": 0.9, "HSE06-D3(BJ)": 1.31}, "band_edges_from_the_vacuum_eV": {"r²SCAN+rVV10": {"highest_filled": -5.18, "lowest_empty": -4.28}, "HSE06-D3(BJ)": {"highest_filled": -5.36, "lowest_empty": -4.05}}, "dipole_e_Å": 0.15}, {"state": "the surface after the step", "is": "a minimum", "lengths_Å": {"H150–Ge8": 1.54}, "stiff_vibrations_per_cm": [2065, 2146], "bonded_neighbours_Å": {"Ge8": "H150 1.54, Si24 2.38, Si20 2.39, Ge7 2.50", "As146": "H160 1.52, Ge11 2.54, Ge7 2.55", "H150": "Ge8 1.54"}, "loewdin_charges_e": {"Ge8": 0.06, "As146": 0.03, "H150": -0.01, "mean of all atoms": 0.04}, "gap_eV": {"r²SCAN+rVV10": 0.91, "HSE06-D3(BJ)": 1.31}, "band_edges_from_the_vacuum_eV": {"r²SCAN+rVV10": {"highest_filled": -5.27, "lowest_empty": -4.36}, "HSE06-D3(BJ)": {"highest_filled": -5.43, "lowest_empty": -4.12}}, "dipole_e_Å": 0.02, "other_bonds_since_the_reactants": "Ge7–As146 formed"}, {"state": "the leaving gas", "is": "a molecule of C₄H₈", "bonded_neighbours_Å": {"C147": "C148 1.33, C152 1.50, C156 1.50", "C148": "H149 1.08, H151 1.08, C147 1.33"}, "loewdin_charges_e": {"C147": 0.1, "C148": -0.36, "mean of all atoms": 0.04}, "homo_lumo_gap_eV": {"r²SCAN+rVV10": 5.79, "HSE06-D3(BJ)": 6.18}}]}, "structures": {"about": "Positions in Å of the reacting groups and the atoms that hold them, with the vacuum along +z. The slab is periodic in its plane, so two bonded atoms may be printed a cell apart. The minima and saddles are r²SCAN+rVV10's.", "the surface before the step": "Ge7 8.69 3.80 14.63; Ge8 11.07 3.86 15.40; Ge11 8.47 7.69 15.07; Si20 11.46 2.05 13.80; Si24 11.44 5.68 13.79; As146 8.07 7.96 17.46; C147 6.11 7.55 17.73; C148 5.92 7.48 19.25; H149 4.86 7.30 19.47; H150 6.49 6.66 19.69; H151 6.22 8.41 19.74; C152 5.33 8.72 17.15; H153 4.26 8.58 17.33; H154 5.62 9.67 17.61; H155 5.49 8.80 16.07; C156 5.69 6.25 17.08; H157 4.62 6.06 17.28; H158 5.82 6.27 16.00; H159 6.25 5.39 17.47; H160 8.57 6.56 17.76", "the surface after the step": "Ge7 8.32 4.04 15.00; Ge8 10.82 3.91 15.02; Ge11 8.40 7.43 15.02; Si20 11.44 1.97 13.78; Si24 11.47 5.77 13.69; As146 7.48 5.75 16.70; H150 11.40 3.94 16.44; H160 8.71 5.74 17.60"}, "run_times": ["relaxations with the learned potential PET-MAD and D3(BJ) (160 atoms): 117 s on 8 vCPUs (AMD EPYC).", "r²SCAN+rVV10 relaxation in our DFT code, with the learned potential PET-MAD choosing the steps, 4 runs (148 to 160 atoms): 61 to 147 s each on 16 vCPUs (AMD EPYC).", "r²SCAN+rVV10 single point in our DFT code, with a search for lower electronic states, 4 runs (148 to 160 atoms): 105 to 218 s each on 16 vCPUs (AMD EPYC).", "search for the step's paths with the learned potential PET-MAD and D3(BJ), 2 runs (160 atoms): 7,682 to 8,989 s each on 16 vCPUs (AMD EPYC).", "r²SCAN+rVV10 search for saddles and their ends in our DFT code, with the learned potential PET-MAD choosing the steps, 2 runs (160 atoms): 10,618 to 29,418 s each on 16 vCPUs (AMD EPYC, AMD EPYC 9755).", "search for the lowest product with the learned potential PET-MAD and D3(BJ) (160 atoms): 606 s on 16 vCPUs (AMD EPYC).", "r²SCAN+rVV10 relaxation of a molecule in our DFT code, with the learned potential PET-MAD choosing the steps (12 atoms): 47 s on 8 vCPUs (Intel Xeon).", "r²SCAN+rVV10 single point of a molecule in our DFT code, with a search for lower electronic states (12 atoms): 62 s on 8 vCPUs (Intel Xeon).", "rev-vdW-DF2 single point of a molecule in our DFT code, with a search for lower electronic states (12 atoms): 35 s on 8 vCPUs (Intel Xeon).", "RPBE single point of a molecule in our DFT code, with a search for lower electronic states (12 atoms): 18 s on 8 vCPUs (Intel Xeon).", "HSE06-D3(BJ) single point of a molecule in our DFT code, with a search for lower electronic states (12 atoms): 45 s on 8 vCPUs (Intel Xeon).", "rev-vdW-DF2 single point in our DFT code, with a search for lower electronic states, 2 runs (148 to 160 atoms): 132 to 527 s each on 16 vCPUs (Intel Xeon).", "RPBE single point in our DFT code, with a search for lower electronic states, 2 runs (148 to 160 atoms): 93 to 103 s each on 16 vCPUs (AMD EPYC, Intel Xeon 6975P-C).", "HSE06-D3(BJ) single point in our DFT code, with a search for lower electronic states, 2 runs (148 to 160 atoms): 1,158 to 1,283 s each on 16 vCPUs (Intel Xeon 6975P-C).", "r²SCAN+rVV10 force constants by finite differences in our DFT code, 2 runs (148 to 160 atoms): 766 to 4,949 s each on 16 vCPUs (AMD EPYC, Intel Xeon).", "r²SCAN+rVV10 force constants by finite differences in our DFT code (12 atoms): 449 s on 8 vCPUs (Intel Xeon)."]}